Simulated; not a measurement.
{"formula": "Rb2BeAsH", "space_group": "P2_1/m", "property": "orbital make-up of the electronic states", "method": {"name": "r²SCAN+rVV10, with Löwdin's projections of the states", "program": "our DFT code", "known_error": "In our tests on 61 crystals, our DFT code and VASP agreed within 0.05 eV on a centre and 1 point on a share nine times in ten, but another choice of orbitals often changes a share by 10 to 60% of itself, and typically moves a centre by 0.1 eV, or by 0.3 for an early metal's d and 0.7 for a metal's p."}, "notes": ["Our DFT code projects the states on free atoms' orbitals, made orthogonal by Löwdin's method, and our own script averages over energy, so counts and shares are approximate.", "A shell's centre is the mean energy of the middle 80% of its filled states, over all its element's atoms, and its marks are the means around their 10% and 90% points. Its count includes its share of the bonds, so a formally empty shell has one too.", "Energies are from the valence-band top, and states are counted down to −12 eV, or −17 for Rb 4p, As 4s and As 4p. A shell may have gaps between its marks, so its centre is a mean and needn't be a level. Weight in a distant band can pull a mark far out, and the centre too.", "The shares of the highest filled and the lowest empty state are means over any states that are degenerate with them. Those within 0.3 eV can differ, since a flatter band nearby can outweigh that state.", "These states are calculated without spin–orbit coupling, which would split Rb 4p.", "The remaining notes are on the crystal's structure and ground state.", "The gap in r²SCAN+rVV10 is typically 20 to 30% too narrow, by our tests."], "caution": "Some of these results are doubtful; see the notes after them.", "structure": {"cell": {"a": 6.949, "b": 3.905, "c": 9.969, "beta": 110.4}, "sites": [["Rb", "2e", 0.2158, 0.25, 0.4082], ["Rb", "2e", 0.7349, 0.25, 0.9481], ["Be", "2e", 0.2187, 0.25, 0.7595], ["As", "2e", 0.6583, 0.25, 0.279], ["H", "2e", 0.0506, 0.25, 0.8192]], "relaxed_in": "r²SCAN+rVV10", "starting_structure": "a calculated one from the Alexandria database"}, "values": {"filled_shells": {"Rb 4p": {"electrons_per_atom": 6.0, "centre_eV": -11.69, "lower_mark_eV": -12.1, "upper_mark_eV": -11.4}, "As 4s": {"electrons_per_atom": 1.5, "centre_eV": -9.15, "lower_mark_eV": -9.8, "upper_mark_eV": -7.3}, "As 4p": {"electrons_per_atom": 4.2, "centre_eV": -0.84, "lower_mark_eV": -2.9, "upper_mark_eV": -0.2}, "H 1s": {"electrons_per_atom": 1.2, "centre_eV": -3.87, "lower_mark_eV": -4.4, "upper_mark_eV": -1.1}}, "shares_within_0.3_eV_of_the_valence_band_top_percent": {"As 4p": 83, "H 1s": 4, "As 4s": 1, "the rest": 13}, "shares_within_0.3_eV_of_the_conduction_band_bottom_percent": {"As 4p": 5, "the rest": 95}, "shares_of_the_highest_filled_state_percent": {"As 4p": 94, "the rest": 6}, "shares_of_the_lowest_empty_state_percent": {"As 4p": 2, "the rest": 98}}, "ground_state": {"method": "r²SCAN+rVV10", "program": "our DFT code", "energy_above_hull_meV_per_atom": 61, "magnetic_order": "none"}, "notes_on_the_results": {"notes": ["The highest energy at which Rb 4p holds most of the states is −11.36 eV, and the next band begins 1.75 eV above that.", "The rest of the states lies in shells that aren't named, such as most elements' outer s, or in no orbital, as between the atoms. At the conduction-band bottom it is so large that the named shells are a poor description. Most metals' empty p shells aren't projected on, so their neighbours' counts and shares take in part of that weight."]}, "run_times": {"this_property": ["Our DFT code, r²SCAN+rVV10 single point with density of states (10 atoms, 84 k-points, 756-point k-mesh for the density of states): 23 s on 16 vCPUs (Intel Xeon)."]}}